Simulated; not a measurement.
{"formula": "FeNi14Zn", "space_group": "Amm2", "property": "plasma frequency and Fermi velocity", "method": {"name": "r²SCAN", "program": "The DFT code and BoltzTraP2 26.3.1", "known_error": "In our tests on 28 metals, its plasma frequencies missed the measured ones by 13% in the median and were mostly too high, most of all in the magnets Fe and FeSn, at 1.7 and 2.6 times the measured."}, "notes": ["BoltzTraP2 interpolated the bands from 3726 irreducible k-points. The sums over the Fermi surface are at 300 K, without spin–orbit coupling. The plasma frequency is Drude's, unscreened. All electrons are taken to have one mean free path λ, which isn't calculated. Correlations that make electrons heavier are left out.", "These are the figures of the magnetic order that is given, and can change much with that order.", "The remaining notes are on the crystal's structure and ground state.", "r²SCAN puts the magnetic metals Cr, Fe and Co too low in energy beside many of their compounds, so one that has been made can seem unstable, most of all where that element is among its competing phases.", "r²SCAN can give a metal moments that are too large, or that the real one lacks, and can choose the wrong order."], "values": {"plasma_frequency_eV": 5.41, "rms_fermi_velocity_1e5_m_per_s": 3.41, "resistivity_times_mean_free_path_1e-16_ohm_m2": 8.58, "lowest_plasma_frequency_eV": 4.98, "highest_plasma_frequency_eV": 5.7, "resistivity_times_mean_free_path_along_best_axis_1e-16_ohm_m2": 6.98, "resistivity_times_mean_free_path_along_worst_axis_1e-16_ohm_m2": 11.8, "spin_polarisation_of_current_percent": 71}, "structure": {"cell": {"a": 8.089, "b": 4.978, "c": 8.536}, "sites": [["Fe", "2a", 0, 0, 0], ["Ni", "2b", 0.5, 0, 0.1638], ["Ni", "2b", 0.5, 0, 0.6637], ["Ni", "4c", 0.2499, 0, 0.8323], ["Ni", "4c", 0.2516, 0, 0.3312], ["Ni", "4d", 0, 0.2487, 0.7493], ["Ni", "4e", 0.5, 0.2501, 0.9126], ["Ni", "8f", 0.2514, 0.2485, 0.0818], ["Zn", "2a", 0, 0, 0.4995]], "relaxed_in": "r²SCAN", "starting_structure": "a calculated one from the Alexandria database"}, "ground_state": {"method": "r²SCAN", "program": "dft", "energy_above_hull_meV_per_atom": 50, "magnetic_order": "ferromagnetic"}, "notes_on_the_results": {"notes": ["The plasma frequency is 5.70 eV along b, 5.52 along c and 4.98 along a, with a root mean square of 5.41.", "The resistivity times λ is 6.98 × 10⁻¹⁶ Ω m² along b, 8.23 along c and 11.8 along a, with a harmonic mean of 8.58.", "The mean plasma frequency is 5.00 eV for the majority spin and 2.07 eV for the minority spin, which add in squares. In these sums the two spins have 0.16 and 0.88 states per eV and atom, with root-mean-square velocities of 8.11 and 1.41 × 10⁵ m/s. With one relaxation time, the current's spin polarisation is 71%, in favour of the majority spin."]}, "run_times": {"this_property": ["r²SCAN single point with band energies, 34 runs (16 atoms, 1,372 k-points, spin-polarised): from 1.8 min (bands at 249 k-points) to 6.5 min (bands at 248 k-points) on 16 vCPUs, summing to 2.2 h.", "BoltzTraP2, band interpolation and Boltzmann transport, 4 runs (16 atoms): from 35 s (28 bands, 93 irreducible k-points) to 64 s (29 bands, 1,379 irreducible k-points) on 4 vCPUs (AMD EPYC), summing to 3.0 min.", "BoltzTraP2, band interpolation and Boltzmann transport (16 atoms, 29 bands, 3,726 irreducible k-points): 85 s on 32 vCPUs (AMD EPYC).", "Together these used 37 vCPU-hours."]}}